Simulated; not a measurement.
{"formula": "TiAl", "space_group": "P4/mmm", "property": "relaxed structure and ground state", "method": {"name": "optB88-vdW", "program": "VASP 6.6.1", "in_general": "The crystal is relaxed with density functional theory in VASP, a plane-wave PAW code, using optB88-vdW, a nonlocal van der Waals functional, with spin. DFT starts from a learned potential's guess (PET-MAD or PET-OMat) where that lies near the starting structure, and from the starting structure too where the guess goes far. A few collinear magnetic orders are tried wherever a moment survives, and the relaxation keeps the starting symmetry unless such an order lowers it. All this is at 0 K, for perfectly ordered crystals, without zero-point energy, spin–orbit coupling or a Hubbard U. VASP gives the energies, forces and stresses, and our own optimiser moves the atoms and the cell, with the stress corrected for the finite cutoff."}, "values": {"volume_Å3_per_atom": 16.12, "density_g_per_cm3": 3.86, "formation_energy_eV_per_atom": -0.416, "band_gap_eV": 0.0, "magnetic_order": "none"}, "structure": {"cell": {"a": 2.813, "c": 4.075}, "sites": [["Ti", "1a", 0, 0, 0], ["Al", "1d", 0.5, 0.5, 0.5]], "relaxed_in": "optB88-vdW", "starting_structure": "a calculated one from the Materials Project", "before_relaxation": {"space_group": "P4/mmm", "cell": {"a": 2.811, "c": 4.066}, "sites": [["Ti", "1a", 0, 0, 0], ["Al", "1d", 0.5, 0.5, 0.5]]}}, "notes_on_the_results": {"notes": ["Relaxed TiAl: space group P4/mmm, 2 atoms in the primitive cell, 16.12 Å³ per atom, 3.86 g/cm³", "Neighbours: Ti has 4 Ti at 2.81 Å and 8 Al at 2.85 Å [cuboctahedron]. Al has 4 Al at 2.81 Å and 8 Ti at 2.85 Å [cuboctahedron].", "Formation energy: −0.416 eV per atom, from hcp Ti (space group P6_3/mmc) and fcc Al (space group Fm-3m).", "Magnetism: no moments. No lower state came from starting with parallel or opposed spins.", "Band gap (optB88-vdW): none, so it is a metal. The density of states at the Fermi level, averaged over about 0.1 eV, is 0.88 per eV per atom."]}, "run_times": {"this_calculation": ["VASP, optB88-vdW single point, 9 runs (light settings): from 11 s (2 atoms, 150 k-points, spin-polarised) to 49 s (4 atoms, 600 k-points, spin-polarised) on 16 vCPUs, summing to 3.8 min.", "The learned potential PET-OMat, finite-difference Hessian to precondition DFT's relaxation, 2 runs (2 atoms): 10 s each on 4 vCPUs (AMD EPYC).", "VASP, optB88-vdW relaxation, 2 runs (2 atoms, 3 steps): 34 s (1,372 k-points) and 80 s (3,388 k-points) on 16 vCPUs (AMD EPYC).", "VASP, optB88-vdW single point with band energies (2 atoms, 1,372 k-points, bands at 298 k-points): 24 s on 16 vCPUs (AMD EPYC).", "Together these used 98 vCPU-minutes."]}}